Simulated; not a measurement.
{"formula": "FeSi4P4", "space_group": "P1", "property": "point defect", "of": {"defect": "Se on P's site", "site": ["P", "1a", 0.1568, 0.0112, 0.3092]}, "method": {"name": "HSE06 supercell at one k-point, with the atoms held where r²SCAN left them after a search in PBEsol, and corrected for its size", "program": "VASP 6.6.1, with our DFT code for the band gap and the permittivities, and pydefect 0.10.1 for the correction"}, "notes": ["Only the nearest neighbours are listed, so longer bonds may be left out.", "A shallow level's depth isn't the hybrid's own, since the model takes its mass and permittivity from the study in r²SCAN. HSE06 may make the gap of a non-magnetic compound of Fe far too wide, as it does pyrite's by over 1 eV, so levels may lie nearer one edge or both than is given.", "The remaining notes are on the crystal's structure and ground state.", "The gap in r²SCAN is typically 20 to 30% too narrow, by our tests."], "caution": "Some of these results are doubtful; see the notes after them.", "values": {"host_band_gap_eV": 1.87, "stable_charges": [1, 0], "transition_levels": [{"charges": "+1/0", "above_valence_band_eV": 1.83, "below_conduction_band_eV": 0.04, "kind": "shallow donor"}]}, "structure": {"cell": {"a": 4.873, "b": 5.545, "c": 6.06, "alpha": 85.34, "beta": 68.37, "gamma": 70.39}, "sites": [["Fe", "1a", 0, 0, 0], ["Si", "1a", 0.2385, 0.3382, 0.431], ["Si", "1a", 0.3458, 0.5999, 0.8853], ["Si", "1a", 0.681, 0.7771, 0.2165], ["Si", "1a", 0.8473, 0.9715, 0.6973], ["P", "1a", 0.1568, 0.0112, 0.3092], ["P", "1a", 0.3296, 0.2194, 0.7686], ["P", "1a", 0.6341, 0.3998, 0.1177], ["P", "1a", 0.7637, 0.6423, 0.5646]], "relaxed_in": "r²SCAN", "starting_structure": "a calculated one from the Materials Project"}, "ground_state": {"method": "r²SCAN", "program": "our DFT code", "energy_above_hull_meV_per_atom": 0, "magnetic_order": "none"}, "notes_on_the_results": {"notes": ["Charges from +1 to −1 were calculated, in a supercell of 63 atoms whose images lie 9.5 Å apart. There, at one mean-value k-point, away from Γ, VASP relaxed 14 defect structures with PBEsol, and then, with r²SCAN, the best at each charge that the defect held. A relaxation stops, often at its first step in the second functional, once it is predicted to gain under 4 meV more in the first or 8 meV in the second, and that gain is counted. One that runs out of steps may have up to 50 meV left. The size correction (after Kumagai and Oba) uses a static permittivity of 16.7 to 20.0 by axis. Of three sites it is on the one that is lowest at a charge of +1, by 0.02 and 0.09 eV in PBEsol. Its other charges were started only there, and on another site its levels may differ. Of the four sites that P has, only three were calculated.", "VASP then ran HSE06 on three of the defect's structures and on the perfect cell, with the atoms held. Those are the states that were stable in r²SCAN or might become so, and the hybrid hasn't tested any other charge. The valence-band top is the perfect cell's highest level, moved by r²SCAN's step from its k-point to the true top, and the gap of 1.9 eV is HSE06's by our DFT code.", "As the Fermi level rises through the gap, the defect's charge goes from +1 to 0. (+1/0) is shallow: no deeper state of its electron was found, and a hydrogen-like model with a calculated band mass of 1 free-electron masses binds it by roughly 0.042 eV. No negative state was found to be stable in the gap (though the crossing (+1/−1) lies only 0.09 eV inside the conduction band).", "Counting from the valence-band top, the study from r²SCAN's energies, in the same gap, has (+1/0) shallow, about 0.042 eV from the conduction-band bottom by a hydrogen-like model.", "At a charge of +1, it has 3 Si at 2.31 to 2.45 Å and 1 Fe at 2.39 Å, where P had 3 Si at 2.22 to 2.32 Å and 1 Fe at 2.28 Å.", "This method can miss carriers that trap themselves on low-spin Co in its oxides, so it may miss one on Fe here, and a shallow level may in truth be deep. At a charge of −1 the extra electrons spread widely from each of the search's usual starting structures that settled in PBEsol, whose conduction band lies too low. So four distorted starting structures were relaxed again at a k-point where that band lies 0.29 eV higher. None gave a settled structure with those electrons localised in the gap. A DX centre isn't ruled out."], "on_the_method": {"known_error": "Twenty donors' levels were 0.13 eV from measured ones on average, but the eight deeper than 0.1 eV were 0.3 off and the worst 1.2."}}, "run_times": {"this_property": ["Our DFT code, r²SCAN single point (9 atoms, 75 k-points): 10 s on 4 vCPUs (Intel Xeon 6975P-C).", "Our DFT code, HSE06 single point with band energies (9 atoms, 120 k-points, bands at 8 k-points): 3.6 min on 16 vCPUs (AMD EPYC).", "Our DFT code, r²SCAN single point with band energies (9 atoms, 150 k-points, bands at 4 k-points): 14 s on 4 vCPUs (Intel Xeon 6975P-C).", "Our DFT code, r²SCAN DFPT Γ-point phonons, permittivity and Born charges with their ground state (9 atoms, 120 k-points, further k-points of its own for the field's response): 60 s on 16 vCPUs (AMD EPYC).", "pydefect, finite-size charge corrections, 15 runs: 1 to 2 s each on 4 vCPUs (AMD EPYC), summing to 17 s.", "Its runs, timed or not, include those on the perfect crystal, and the semilocal search for the defect's structures."]}}